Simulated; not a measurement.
{"formula": "Y4ScS5", "space_group": "I4/mmm", "property": "orbital make-up of the electronic states", "method": {"name": "r²SCAN, with Löwdin's projections of the states", "program": "our DFT code", "known_error": "In our tests on 61 crystals, our DFT code and VASP agreed within 0.05 eV on a centre and 1 point on a share nine times in ten, but another choice of orbitals often changes a share by 10 to 60% of itself, and typically moves a centre by 0.1 eV, or by 0.3 for an early metal's d and 0.7 for a metal's p."}, "notes": ["Our DFT code projects the states on free atoms' orbitals, made orthogonal by Löwdin's method, and our own script averages over energy, so counts and shares are approximate.", "A shell's centre is the mean energy of the middle 80% of its filled states, over all its element's atoms, and its marks are the means around their 10% and 90% points. Its count includes its share of the bonds, so a formally empty shell has one too.", "Energies are from the Fermi level, and states are counted down to −17 eV. A shell may have gaps between its marks, so its centre is a mean and needn't be a level. Weight in a distant band can pull a mark far out, and the centre too.", "Densities of states are of both spins, and are converged to about 5%, except beside narrow peaks and in dips. Those at the Fermi level are averaged over about 0.1 eV, so beside a steep edge they take in its tail.", "The rest of the states lies in shells that aren't named, such as most elements' outer s, or in no orbital, as between the atoms. Most metals' empty p shells aren't projected on, so their neighbours' counts and shares take in part of that weight.", "The d shells of Y and Sc are wide enough to take in part of the neighbours' states, so their weight in the filled states and at the Fermi level can be too high."], "structure": {"cell": {"a": 3.874, "c": 27.309}, "sites": [["Y", "4e", 0, 0, 0.1985], ["Y", "4e", 0, 0, 0.401], ["Sc", "2a", 0, 0, 0], ["S", "2b", 0, 0, 0.5], ["S", "4e", 0, 0, 0.0966], ["S", "4e", 0, 0, 0.2999]], "relaxed_in": "r²SCAN", "starting_structure": "a calculated one from the Alexandria database"}, "values": {"filled_shells": {"Y 4d": {"electrons_per_atom": 2.2, "centre_eV": null, "lower_mark_eV": null, "upper_mark_eV": -0.3}, "Sc 3d": {"electrons_per_atom": 1.9, "centre_eV": -3.12, "lower_mark_eV": null, "upper_mark_eV": -0.2}, "S 3p": {"electrons_per_atom": 4.7, "centre_eV": -5.59, "lower_mark_eV": -6.8, "upper_mark_eV": -4.6}}, "states_at_the_fermi_level_per_eV_per_atom": 0.48, "mean_states_per_eV_per_atom_in_ranges_from_the_fermi_level": {"−1.5 to 0 eV": 0.29, "−0.3 to 0 eV": 0.44, "0 to 0.3 eV": 0.5, "0 to 1.5 eV": 0.71}, "shares_at_the_fermi_level_percent": {"Y 4d": 59, "Sc 3d": 25, "S 3p": 8, "the rest": 9}, "states_at_the_fermi_level_per_eV_per_atom_of_its_element": {"Y 4d": 0.71, "Sc 3d": 1.19, "S 3p": 0.076}}, "ground_state": {"method": "r²SCAN", "program": "our DFT code", "energy_above_hull_meV_per_atom": 22, "magnetic_order": "none"}, "notes_on_the_results": {"notes": ["Part of Y 4d lies far down, among the s bands, which pull its lower mark down to −11.9 eV, and can pull its centre too, which comes out at −4.31 eV, so neither is given as a value.", "Part of Sc 3d lies far down, among the s bands, which pull its lower mark down to −8.8 eV, so that isn't given as a value.", "Within 1.5 eV of the Fermi level the density of states, per eV and atom and averaged over about 0.1 eV, is highest (1.00) at the upper end of that range. Within 1.5 eV of the Fermi level it is lowest (0.14) at the lower end of that range."]}, "run_times": {"this_property": ["Our DFT code, r²SCAN single point with density of states (10 atoms, 9×9×9 k-mesh, 17×17×17 k-mesh for the density of states): 25 s on 16 vCPUs (AMD EPYC)."]}}